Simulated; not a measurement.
{"formula": "Na2Ti6O13", "space_group": "C2/m", "property": "orbital make-up of the electronic states", "method": {"name": "r²SCAN, with Löwdin's projections of the states", "program": "our DFT code", "known_error": "In our tests on 61 crystals, our DFT code and VASP agreed within 0.05 eV on a centre and 1 point on a share nine times in ten, but another choice of orbitals often changes a share by 10 to 60% of itself, and typically moves a centre by 0.1 eV, or by 0.3 for an early metal's d and 0.7 for a metal's p."}, "notes": ["Our DFT code projects the states on free atoms' orbitals, made orthogonal by Löwdin's method, and our own script averages over energy, so counts and shares are approximate.", "A shell's centre is the mean energy of the middle 80% of its filled states, over all its element's atoms, and its marks are the means around their 10% and 90% points. Its count includes its share of the bonds, so a formally empty shell has one too.", "What a shell has below the lowest energy that is counted, as in the 2s bands of N, O and F, is left out, so its count can be short.", "Energies are from the valence-band top, and states are counted down to −12 eV. A shell may have gaps between its marks, so its centre is a mean and needn't be a level. Weight in a distant band can pull a mark far out, and the centre too.", "The shares of the highest filled and the lowest empty state are means over any states that are degenerate with them. Those within 0.3 eV can differ, since a flatter band nearby can outweigh that state.", "The rest of the states lies in shells that aren't named, such as most elements' outer s, or in no orbital, as between the atoms. Most metals' empty p shells aren't projected on, so their neighbours' counts and shares take in part of that weight.", "The remaining notes are on the crystal's structure and ground state.", "In a wide-gap oxide of Ti, V, Nb, Ta, Mo or W, the gap in r²SCAN is typically 0 to 15% below the measured edge of absorption, by our tests."], "values": {"filled_shells": {"Ti 3d": {"electrons_per_atom": 2.0, "centre_eV": -2.83, "lower_mark_eV": -4.2, "upper_mark_eV": -1.0}, "O 2p": {"electrons_per_atom": 4.9, "centre_eV": -2.01, "lower_mark_eV": -3.9, "upper_mark_eV": -0.4}}, "shares_within_0.3_eV_of_the_valence_band_top_percent": {"O 2p": 94, "Ti 3d": 5, "the rest": 2}, "shares_within_0.3_eV_of_the_conduction_band_bottom_percent": {"Ti 3d": 92, "O 2p": 6, "the rest": 2}, "shares_of_the_highest_filled_state_percent": {"O 2p": 94, "Ti 3d": 5, "the rest": 1}, "shares_of_the_lowest_empty_state_percent": {"Ti 3d": 93, "O 2p": 6, "the rest": 1}}, "structure": {"cell": {"a": 15.103, "b": 3.727, "c": 9.204, "beta": 98.97}, "sites": [["Na", "4i", 0.4618, 0, 0.2667], ["Ti", "4i", 0.1148, 0, 0.0956], ["Ti", "4i", 0.1655, 0, 0.4356], ["Ti", "4i", 0.227, 0, 0.7696], ["O", "2a", 0, 0, 0], ["O", "4i", 0.0699, 0, 0.2917], ["O", "4i", 0.1262, 0, 0.6141], ["O", "4i", 0.1625, 0, 0.9127], ["O", "4i", 0.2407, 0, 0.2464], ["O", "4i", 0.2974, 0, 0.571], ["O", "4i", 0.3557, 0, 0.8819]], "relaxed_in": "r²SCAN", "starting_structure": "a measured one from the Crystallography Open Database"}, "ground_state": {"method": "r²SCAN", "program": "our DFT code", "energy_above_hull_meV_per_atom": 0, "magnetic_order": "none"}, "run_times": {"this_property": ["Our DFT code, r²SCAN single point with density of states (21 atoms, 147 k-points, 1,350-point k-mesh for the density of states): 58 s on 16 vCPUs (AMD EPYC)."]}}